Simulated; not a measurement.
{"formula": "Sr2Mn3Sb2O2", "space_group": "I4/mmm", "property": "surface energy and work function", "of": {"face": "(1 1 8)", "termination": "half a plane of Mn, with SrSb at 0.65 Å beneath it as cut"}, "method": {"name": "r²SCAN on a slab", "program": "dft", "known_error": "In our r²SCAN tests on four faces of Fe and Ni, work functions were 0.25 to 1.0 eV too low, and Fe's mean surface energy matched measurement; other magnets' are untested."}, "notes": ["The slab was started in the crystal's magnetic order, and no other was tried at the face.", "The surface stress is rough: in our test on one face of a metal, it went from 0.8 to 1.9 N/m with the mesh and the thickness.", "The moments are sizes, for each element's outermost atoms, however deep those lie. Each is within a sphere whose radius is about 0.4 of its atom's shortest bond, so a change in that bond at the face changes the value by that alone.", "The cut leaves half of one plane on each side, and a face that ends in a whole plane can have very different values.", "The slab is bare and stoichiometric. A learned potential (PET-OMat) chose its cut and starting positions, from which r²SCAN relaxed it. A reconstruction may have been missed, and no other thickness was tried.", "The values leave out spin–orbit coupling.", "The remaining notes are on the crystal's structure and ground state.", "r²SCAN can give a metal moments that are too large, or that the real one lacks, and can choose the wrong order.", "r²SCAN's large moments on Mn made several metals' volumes over 5% too large in our tests."], "caution": "The crystal's structure or ground state is in some doubt; see the notes after the results.", "structure": {"cell": {"a": 4.228, "c": 20.055}, "sites": [["Sr", "4e", 0, 0, 0.4199], ["Mn", "2a", 0, 0, 0], ["Mn", "4d", 0, 0.5, 0.25], ["Sb", "4e", 0, 0, 0.1648], ["O", "4c", 0, 0.5, 0]], "relaxed_in": "r²SCAN", "starting_structure": "a calculated one from the Materials Project", "slab": {"atoms": 108, "thickness_A": 11.5, "surface_cell": {"a": 5.98, "b": 31.21, "gamma": 90.3}}}, "values": {"surface_energy_J_per_m2": 0.75, "work_function_eV": 3.04, "tensile_surface_stress_averaged_over_directions_N_per_m": 0.4, "outer_atoms_move_out_from_slab_middle_A": {"Mn": -0.41}, "moment_within_spheres_of_topmost_atoms_μB": {"Mn": 3.87}, "their_moment_within_spheres_in_the_crystal_μB": {"Mn": 3.97}}, "ground_state": {"method": "r²SCAN", "program": "dft", "energy_above_hull_meV_per_atom": 0, "magnetic_order": "antiferromagnetic"}, "notes_on_the_results": {"notes": ["The cut breaks 8.6 Sr–Sb (3.44 Å), 7.5 Mn–Sb (2.72 to 3.30 Å), 4.3 Sr–O (2.65 to 2.66 Å), 2.1 Mn–Mn (2.99 Å) and 2.1 Mn–O (2.11 to 2.12 Å) bonds per nm², for the two new faces together.", "The remaining notes are on the crystal's structure and ground state.", "In its magnetic order, a distortion strains the crystal by up to 0.3% and shifts atoms by up to 0.01 Å, which is averaged out in the structure that is given."]}, "run_times": {"this_property": ["The learned potential PET-OMat, first guess at the structure, which DFT may not use (18 atoms): 11 s on 4 vCPUs (AMD EPYC).", "The learned potential PET-OMat, screening and relaxations of candidate slabs, 5 runs: from 12 s (at most 96 atoms) to 2.4 min (at most 96 atoms, 1 face) on 16 vCPUs (AMD EPYC), summing to 6.6 min.", "r²SCAN relaxation in a fixed cell, 2 runs (spin-polarised, cell with vacuum, 6 steps): 91 s (18 atoms, 81 k-points) and 3.0 min (36 atoms, 45 k-points) on 16 vCPUs (AMD EPYC).", "r²SCAN relaxation in a fixed cell, 2 runs (14 k-points, spin-polarised, cell with vacuum): 10 min (90 atoms, 6 steps) and 15 min (108 atoms, 8 steps) on 32 vCPUs (AMD EPYC).", "r²SCAN single point, 6 runs (spin-polarised): from 43 s (18 atoms, 676 k-points) to 4.8 min (18 atoms, 780 k-points) on 16 vCPUs (AMD EPYC), summing to 15 min.", "r²SCAN single point, 2 runs (spin-polarised, cell with vacuum): 8.9 min (90 atoms, 30 k-points) and 15 min (108 atoms, 20 k-points) on 32 vCPUs.", "Together these used 33 vCPU-hours.", "These runs were for 4 cuts of its faces together."]}}